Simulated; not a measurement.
{"formula": "La3IrPd", "space_group": "P-1", "property": "Bader charges", "method": {"name": "r²SCAN, with Bader's analysis of the density", "program": "our DFT code", "known_error": "In our tests on over 100 crystals, our DFT code's and VASP's mean charges of an element differed by 0.01 e in the median, and by about 0.3 e at most, in perchlorates, where our DFT code's match a calculation with all the electrons."}, "notes": ["Sites are numbered by element in the order of the structure's list, and are given only where an element's atoms differ by 0.05 e or more.", "A Bader charge is not an oxidation state: in a salt it's usually smaller, and in an alloy it also counts how the atoms share the space.", "Our own script averages the atoms' charges, and gives any maximum of the density on a bond between two like atoms of a non-metal or metalloid to those atoms.", "Electrons between the atoms, as in an electride, count as an atom's unless the density has a maximum there.", "The values leave out spin–orbit coupling."], "structure": {"cell": {"a": 6.149, "b": 6.884, "c": 7.835, "alpha": 78.08, "beta": 88.57, "gamma": 65.04}, "sites": [["La", "2i", 0.0803, 0.1626, 0.1434], ["La", "2i", 0.2643, 0.17, 0.6547], ["La", "2i", 0.4438, 0.5025, 0.2334], ["Ir", "2i", 0.4027, 0.8499, 0.9579], ["Pd", "2i", 0.2238, 0.8254, 0.4733]], "relaxed_in": "r²SCAN", "starting_structure": "a calculated one from the Alexandria database"}, "values": {"mean_charges_e": {"La": 1.14, "Ir": -1.9, "Pd": -1.51}, "charges_of_unlike_sites_e": {"La1": 1.23, "La2": 1.15, "La3": 1.04}, "mean_basin_volumes_Å3": {"La": 28.1, "Ir": 31.5, "Pd": 31.1}}, "ground_state": {"method": "r²SCAN", "program": "our DFT code", "energy_above_hull_meV_per_atom": 56, "magnetic_order": "none"}, "run_times": {"this_property": ["Our DFT code, r²SCAN single point with Bader charges (10 atoms, 336 k-points): 40 s on 16 vCPUs (Intel Xeon)."]}}